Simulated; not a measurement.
{"formula": "CuAg2Au", "space_group": "P4mm", "property": "Mössbauer parameters", "of": {"nucleus": "197Au"}, "method": {"name": "r²SCAN", "program": "dft", "known_error": "Those of linear gold(I) were 11 to 38% too small, and those of square-planar gold(III) up to 1.9 mm/s off, most of all where the measured one is near zero."}, "notes": ["Spin–orbit coupling is left out, which can move the gradients at and beside Au. In our tests it moved some heavy elements' by next to nothing, and Bi's in Bi₂Se₃ by over half."], "structure": {"cell": {"a": 2.889, "c": 7.619}, "sites": [["Cu", "1a", 0, 0, 0], ["Ag", "1a", 0, 0, 0.4995], ["Ag", "1b", 0.5, 0.5, 0.7706], ["Au", "1b", 0.5, 0.5, 0.2244]], "relaxed_in": "r²SCAN", "starting_structure": "a calculated one from the Alexandria database"}, "values": {"sites": {"Au": {"isomer_shift_mm_per_s": null, "quadrupole_splitting_mm_per_s": 0.48, "Vzz_1e21_V_per_m2": 4.57, "asymmetry": 0, "Vzz_axis": "along c"}}}, "ground_state": {"method": "r²SCAN", "program": "dft", "energy_above_hull_meV_per_atom": 50, "magnetic_order": "none"}, "notes_on_the_results": {"notes": ["The parameters are for atoms at rest. Velocities are for the γ ray of 77.3 keV. The splitting has the sign of eQVzz, for the ground level's tabulated quadrupole moment Q of +547 mb (Stone, IAEA, INDC(NDS)-0833, 2021).", "At Au the isomer shift comes out as +1.23 mm/s.", "By Löwdin's projections in the DFT code, Au's d orbitals hold 9.78 electrons, and dxy + dx²−y² − (dxz + dyz)/2 − dz² is −0.01, with z along the axis of Vzz. These counts move charge from anions to cations, so they compare only between sites with like neighbours, and to about 0.03 electron. A positive imbalance makes Vzz more positive, but uneven p orbitals, which aren't counted, often outweigh it.", "The isomer shift is against a source in Pt, from the density at the nucleus by a straight line that is fitted to the measured shifts of 12 sites. It misses those by nearly a fifth of their range, so the shift isn't given as a value."]}, "run_times": {"this_property": ["r²SCAN single point with electric field gradients (4 atoms, 15,680 k-points): 61 s on 4 vCPUs (Intel Xeon).", "r²SCAN single point with electric field gradients on a coarser k-mesh as a check (4 atoms, 6,174 k-points): 62 s on 4 vCPUs (Intel Xeon).", "r²SCAN single point (4 atoms, 3,072 k-points): 28 s on 4 vCPUs (AMD EPYC).", "Together these used 10 vCPU-minutes."]}}